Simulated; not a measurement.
{"formula": "Fe2SiO4", "space_group": "Pmc2_1", "property": "the elastic constants, and the bulk, shear and Young's moduli", "method": {"name": "small strains, starting from the crystal as relaxed in rev-vdW-DF2", "program": "VASP 6.6.1", "run_in": "rev-vdW-DF2", "as_run": ["VASP strained the relaxed crystal, in rev-vdW-DF2."], "in_general": "The cell is strained slightly along each independent direction, its atoms are relaxed, and the elastic constants are read from the stresses, in the ground state's own method and magnetic order. The moduli are Hill's means for a dense polycrystal at 0 K. They say how a perfect crystal gives at first, and nothing of when it yields or breaks. Our DFT code, VASP or ABINIT gives the forces and stresses, and our own scripts fit the constants to them. Outside our DFT code they also relax the atoms, and they correct VASP's stress for its cutoff.", "caveats": ["The ground state's runs didn't search the filling of the open d or f shell, so a state of lower energy, perhaps with a gap, may have been missed."]}, "notes": ["VASP strained the relaxed crystal, in rev-vdW-DF2."], "values": {"bulk_modulus_in_GPa": null, "shear_modulus_in_GPa": null, "Young's_modulus_in_GPa": null}, "structure": {"cell": {"a": 5.852, "b": 4.955, "c": 10.302}, "sites": [["Fe", "2a", 0, 0.2299, 0], ["Fe", "2b", 0.5, 0.2674, 0.4525], ["Fe", "4c", 0.2204, 0.2416, 0.7216], ["Si", "2a", 0, 0.3281, 0.3242], ["Si", "2b", 0.5, 0.1817, 0.1345], ["O", "2a", 0, 0.0014, 0.3289], ["O", "2a", 0, 0.4365, 0.1715], ["O", "2b", 0.5, 0.0435, 0.2812], ["O", "2b", 0.5, 0.4885, 0.6335], ["O", "4c", 0.2216, 0.4792, 0.3919], ["O", "4c", 0.2798, 0.0287, 0.0624]], "relaxed_in": "rev-vdW-DF2", "starting_structure": "a measured one from the Crystallography Open Database"}, "notes_on_the_results": {"notes": ["Stiffness: no result. A strained cell's calculation didn't finish."]}, "run_times": {"this_calculation": ["The learned potential PET-OMat, finite-difference Hessian to precondition DFT's relaxation (28 atoms): 19 s on 4 vCPUs (AMD EPYC).", "VASP, rev-vdW-DF2 relaxation in a fixed cell for the elastic constants, unfinished (28 atoms, 720 k-points, spin-polarised): 10 h on 32 vCPUs (Intel Xeon).", "Together these used 320 vCPU-hours."]}}